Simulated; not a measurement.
{"formula": "BaSnF4", "space_group": "P4/nmm", "property": "phonon spectrum", "method": {"name": "harmonic phonons by finite displacements in r²SCAN+rVV10", "program": "The DFT code for the forces and phonopy 4.13 for the interpolation, with our own scripts for the force constants and sums", "known_error": "In our tests of r²SCAN on insulators without moments, the highest optical frequency at Γ, without any longitudinal shift, was typically 1.3% from the measured one (91 crystals) and the entropy at 298 K 1.2% (62), with nine in ten within about 6 and 4%, but one soft polar mode was 30% too low."}, "notes": ["The force constants are from frozen waves at 8 distinct wavevectors, on a superlattice that is at least 12 Å across.", "The LO–TO splitting is from Born charges and ε∞ found by perturbation theory with r²SCAN.", "The optical frequencies at Γ are without the shift of the longitudinal modes.", "The sums over the modes are given whether or not the crystal survives to each temperature, and leave out anharmonicity and thermal expansion.", "An instability between the calculated wavevectors could be missed, as could a weak one to a uniform strain.", "The Debye temperature is that of a Debye spectrum with the same mean frequency, and can lie far from the usual one, which rests on the sound waves.", "The dispersion's lines are in the reciprocal axes of the conventional cell, and run from Γ up to the wave that doubles the primitive cell. A point with * is interpolated, which is least sure for the lowest branches, and can make a real mode imaginary. At ζ = 0 the longitudinal modes have their shift for that direction.", "The values leave out spin–orbit coupling.", "The remaining notes are on the crystal's structure and ground state.", "The gap of a halide in r²SCAN+rVV10 is typically 25 to 35% too narrow, by our tests."], "caution": "Some of these results are doubtful; see the notes after them.", "structure": {"origin_choice": 2, "cell": {"a": 4.307, "c": 10.822}, "sites": [["Ba", "2c", 0.25, 0.25, 0.1367], ["Sn", "2c", 0.25, 0.25, 0.6199], ["F", "2a", 0.75, 0.25, 0], ["F", "2c", 0.25, 0.25, 0.8116], ["F", "4f", 0.75, 0.25, 0.3186]], "relaxed_in": "r²SCAN+rVV10", "starting_structure": "a calculated one from the Materials Project"}, "values": {"has_imaginary_modes": false, "highest_frequency_cm-1": 460, "optical_frequencies_at_gamma_cm-1": [50, 50, 59, 59, 66, 66, 70, 92, 92, 105, 106, 106, 145, 145, 147, 147, 154, 220, 224, 224, 224, 239, 246, 269, 269, 304, 320, 320, 322, 325, 325, 420, 457], "highest_longitudinal_frequency_at_gamma_cm-1": 460, "frequencies_at_zone_boundary_cm-1": {"Z": [21, 21, 29, 41, 41, 58, 62, 62, 64, 64, 97, 97, 103, 103, 119, 146, 146, 146, 146, 154, 217, 225, 225, 228, 238, 269, 269, 305, 305, 320, 320, 324, 324, 354, 458, 459], "A": [30, 30, 71, 71, 72, 72, 92, 92, 106, 106, 135, 135, 140, 140, 150, 150, 151, 151, 192, 192, 211, 211, 233, 233, 296, 296, 298, 298, 299, 299, 336, 336, 357, 357, 454, 454], "M": [40, 40, 62, 62, 71, 71, 92, 92, 109, 109, 135, 135, 140, 140, 147, 147, 154, 154, 192, 192, 211, 211, 233, 233, 294, 294, 298, 298, 299, 299, 336, 336, 359, 359, 454, 454], "X": [46, 46, 57, 57, 68, 68, 85, 85, 105, 105, 117, 117, 118, 118, 139, 139, 141, 141, 167, 167, 232, 232, 247, 247, 254, 254, 261, 261, 322, 322, 333, 333, 357, 357, 438, 438], "R": [48, 48, 58, 58, 67, 67, 86, 86, 102, 102, 117, 117, 120, 120, 138, 138, 141, 141, 168, 168, 231, 231, 247, 247, 255, 255, 260, 260, 322, 322, 334, 334, 355, 355, 439, 439]}, "dispersion_cm-1": {"(ζ, 0, 0)": {"ζ = 0": [0, 0, 0, 50, 50, 59, 65, 66, 66, 70, 92, 105, 106, 106, 117, 145, 147, 147, 154, 214, 220, 224, 224, 239, 246, 269, 269, 274, 304, 320, 322, 325, 325, 410, 420, 457], "ζ = 1/4*": [30, 39, 48, 53, 63, 69, 73, 85, 97, 105, 107, 112, 117, 131, 135, 144, 147, 149, 153, 176, 224, 228, 232, 234, 248, 261, 262, 263, 323, 323, 324, 328, 343, 389, 420, 458], "ζ = 1/2": [46, 46, 57, 57, 68, 68, 85, 85, 105, 105, 117, 117, 118, 118, 139, 139, 141, 141, 167, 167, 232, 232, 247, 247, 254, 254, 261, 261, 322, 322, 333, 333, 357, 357, 438, 438]}, "(ζ, ζ, 0)": {"ζ = 0": [0, 0, 0, 50, 50, 59, 65, 66, 66, 70, 92, 105, 106, 106, 117, 145, 147, 147, 154, 214, 220, 224, 224, 239, 246, 269, 269, 274, 304, 320, 322, 325, 325, 410, 420, 457], "ζ = 1/4": [39, 53, 59, 68, 80, 94, 95, 99, 103, 111, 118, 119, 120, 140, 144, 145, 160, 162, 173, 199, 212, 226, 235, 235, 243, 244, 246, 265, 319, 323, 338, 339, 347, 379, 425, 460], "ζ = 1/2": [40, 40, 62, 62, 71, 71, 92, 92, 109, 109, 135, 135, 140, 140, 147, 147, 154, 154, 192, 192, 211, 211, 233, 233, 294, 294, 298, 298, 299, 299, 336, 336, 359, 359, 454, 454]}, "(0, 0, ζ)": {"ζ = 0": [0, 0, 0, 50, 50, 59, 59, 66, 66, 70, 92, 92, 106, 106, 116, 145, 145, 147, 147, 154, 220, 224, 224, 224, 239, 269, 269, 304, 305, 320, 320, 325, 325, 355, 457, 460], "ζ = 1/4*": [14, 14, 19, 46, 46, 61, 61, 65, 65, 65, 94, 94, 105, 105, 118, 145, 145, 147, 147, 154, 218, 225, 225, 226, 238, 269, 269, 305, 305, 320, 320, 325, 325, 354, 457, 460], "ζ = 1/2": [21, 21, 29, 41, 41, 58, 62, 62, 64, 64, 97, 97, 103, 103, 119, 146, 146, 146, 146, 154, 217, 225, 225, 228, 238, 269, 269, 305, 305, 320, 320, 324, 324, 354, 458, 459]}}, "density_of_states": {"bin_width_cm-1": 25, "percent_of_modes": [0, 5, 10, 9, 11, 11, 7, 3, 3, 11, 6, 1, 4, 8, 4, 1, 0, 3, 2]}, "mean_frequency_cm-1": 196, "mean_frequency_by_element_cm-1": {"Ba": 100, "Sn": 133, "F": 235}, "debye_temperature_of_the_mean_frequency_K": 375, "widest_gap_cm-1": 9, "branch_groups": [{"branches": 34, "range_cm-1": [0, 410], "kinetic_energy_percent": {"F": 65, "Ba": 18, "Sn": 17}}, {"branches": 2, "range_cm-1": [419, 460], "kinetic_energy_percent": {"F": 90, "Sn": 10}}], "zero_point_energy_meV_per_atom": 36.4, "vibrational_free_energy_meV_per_atom": {"50 K": 36, "100 K": 32, "200 K": 13, "298 K": -16, "600 K": -145, "1000 K": -376}, "vibrational_entropy_J_per_K_mol_atoms": {"50 K": 4.1, "100 K": 11.4, "200 K": 23.6, "298 K": 32.3, "600 K": 48.9, "1000 K": 61.5}, "isochoric_heat_capacity_J_per_K_mol_atoms": {"50 K": 7.1, "100 K": 14.2, "200 K": 20.6, "298 K": 22.7, "600 K": 24.4, "1000 K": 24.7}, "isochoric_specific_heat_at_298_K_J_per_g_K": 0.411, "mean_on_site_force_constant_N_per_m": {"Ba": 104, "Sn": 176, "F": 75}, "rms_displacement_along_one_axis_at_298_K_Å": {"Ba": 0.11, "Sn": 0.103, "F": 0.149}, "rms_displacement_along_one_axis_at_0_K_Å": {"Ba": 0.04, "Sn": 0.039, "F": 0.072}, "rms_displacement_by_axis_at_298_K_Å": {"Ba": {"c": 0.116, "perpendicular to c": 0.107}, "Sn": {"c": 0.11, "perpendicular to c": 0.098}, "F": {"c": 0.155, "perpendicular to c": 0.145}}}, "measured": ["Measured: highest zone-centre phonon 467 cm⁻¹ (powder, Raman at ambient pressure)."], "ground_state": {"method": "r²SCAN+rVV10", "program": "dft", "energy_above_hull_meV_per_atom": 0, "magnetic_order": "none"}, "notes_on_the_results": {"notes": ["The zone's boundary is listed only where a wave doubles the cell. The softest mode there has 52% of its kinetic energy on Ba, 29% on Sn and 19% on F, and moves the atoms mostly perpendicular to c.", "The displacements are rough, since they rest on long waves that slide layers, chains or molecules past one another."]}, "run_times": {"this_property": ["r²SCAN+rVV10 single point, 11 runs (12 atoms, 64 k-points): 8 to 16 s each on 4 vCPUs (AMD EPYC), summing to 2.5 min.", "r²SCAN+rVV10 single point, 36 runs: from 8 s (24 atoms, 32 k-points) to 28 s (48 atoms, 16 k-points) on 16 vCPUs (AMD EPYC), summing to 8.8 min.", "r²SCAN DFPT permittivity and Born charges with their ground state (12 atoms, 64 k-points, further k-points of its own for the field's response): 11 s on 16 vCPUs (AMD EPYC).", "phonopy, phonon spectrum and thermal properties from given force constants (12 atoms): 2 s on 4 vCPUs (AMD EPYC).", "phonopy, phonon density of states from given force constants (12 atoms): 2 s on 4 vCPUs (AMD EPYC).", "phonopy, phonon dispersion from given force constants (12 atoms): 2 s on 4 vCPUs (AMD EPYC).", "Together these used 2.6 vCPU-hours."]}}